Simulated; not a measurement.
{"formula": "CoCN2", "space_group": "P6_3/mmc", "property": "magnetic ordering temperature, exchange couplings and magnons", "method": {"name": "r²SCAN linear response, with a classical Monte Carlo", "program": "The DFT code and UppASD 6.0.2"}, "notes": ["The spins are turned slightly, with all the electrons free to relax, and the energy is mapped on E = −Σ J e·e over pairs of unit vectors, so a positive J favours parallel spins.", "The magnons are from linear spin-wave theory without anisotropy.", "The Curie–Weiss temperature is much rougher than an ordering temperature, and can have the wrong sign where couplings compete.", "A coupling's neighbours are the number of such pairs that an atom of its first site has, on average.", "With the same couplings, quantum spins S would have mean-field and Curie–Weiss temperatures (S + 1)/S times as large as these classical ones.", "The remaining notes are on the crystal's structure and ground state.", "r²SCAN can choose the wrong magnetic order, or give one to a crystal that really has none.", "r²SCAN puts the magnetic metals Cr, Fe and Co too low in energy beside many of their compounds, so this crystal's energy above the hull may be too high."], "caution": "The crystal's structure or ground state is in some doubt; see the notes after the results.", "values": {"neel_temperature_K": 244, "mean_field_temperature_K": 425, "curie_weiss_temperature_K": -178, "model_keeps_the_order": true, "magnon_bandwidth_meV": 89, "fastest_magnon_speed_km_per_s": 41, "slowest_magnon_speed_km_per_s": 9.2, "mean_spins_with_what_they_induce_μB": {"Co": 2.86}, "chief_couplings": [{"pair": "Co–Co", "distance_Å": 3.17, "neighbours": 6, "spins": "parallel", "J_meV": 5.3}, {"pair": "Co–Co", "distance_Å": 4.67, "neighbours": 2, "spins": "opposed", "J_meV": -40.5}, {"pair": "Co–Co", "distance_Å": 5.65, "neighbours": 12, "spins": "opposed", "J_meV": 0.26}, {"pair": "Co–Co", "distance_Å": 6.34, "neighbours": 6, "spins": "parallel", "J_meV": -0.38}]}, "structure": {"cell": {"a": 3.171, "c": 9.345}, "sites": [["Co", "2a", 0, 0, 0], ["C", "2c", "1/3", "2/3", 0.25], ["N", "4f", "1/3", "2/3", 0.1187]], "relaxed_in": "r²SCAN", "starting_structure": "a calculated one from the Materials Project"}, "ground_state": {"method": "r²SCAN", "program": "dft", "energy_above_hull_meV_per_atom": 109, "magnetic_order": "antiferromagnetic"}, "notes_on_the_results": {"notes": ["In this calculation it is an insulator.", "All of one atom's couplings add up to: Co +110 meV. In such a sum each counts as positive where it favours this order. The model fades them out between 7 and 14 Å, and each sum is of the faded ones, though the chief couplings are given whole. In the model, parallel spins lie 78 meV per spin above this order, with the structure held.", "In the model this order is stable against every small turn, so no spiral, canting or other order lies lower.", "The response is on a k-mesh of 484 points, with a smearing of 0.05 eV.", "The remaining notes are on the crystal's structure and ground state.", "Without a U, the gap in r²SCAN of a compound with moments on an open d shell can be several times too narrow."]}, "run_times": {"this_property": ["r²SCAN single point (8 atoms, 243 k-points, spin-polarised, light settings): 6 s on 4 vCPUs (AMD EPYC).", "r²SCAN single point with exchange couplings (8 atoms, 484 k-points, spin-polarised): 2.2 min on 4 vCPUs (Intel Xeon).", "UppASD, classical Heisenberg Monte Carlo temperature scan with the model's ground state and spin waves (2 spins and 268 couplings per cell, supercells of some thousands of spins): 2.4 min on 2 vCPUs (AMD EPYC).", "Together these used 14 vCPU-minutes."]}}